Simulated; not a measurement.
{"material": "HfO2 with Mg on 3.12% of the cation sites and Mo on 3.12% of the cation sites, stress-free", "series": ["Fluorite oxides with 1 Mg on cation sites and 1 Mo on cation sites, in a cell of 32 formula units, stress-free: the host changes", "HfO2 with 1 X on cation sites and 1 Mo on cation sites, in a cell of 32 formula units, stress-free: the element X changes", "HfO2 with n Mg on cation sites and n Mo on cation sites, in a cell of 32 formula units, stress-free: the number n changes"], "method": "Plane-wave PAW DFT in our DFT code, with static nuclei, in a neutral periodic cell of 32 formula units, Hf30MgMoO64. Structures were searched with the learned potential PET-MAD, which also proposed the steps, and relaxed on r²SCAN+rVV10's forces at the k-point (¼, ¼, ¼). Values in r²SCAN, PBEsol and LDA are each relaxed again in that functional, on its own lattice, and HSE06's are single points on the r²SCAN+rVV10 structures. Energies, gaps and charges are taken on four k-points that include Γ, after a search for lower electronic states, which also tries spin in the main method, and in the others if the gap is narrow. A gap is between the last filled and the first empty level there, a defect's included. The smooth cutoff is centred at 570 eV, or 510 eV in HSE06. The cell's edges are free and its angles held, but for the monoclinic phase's own. The polar phase's long axis is a, its polar and spacer layers alternate along b, and its polar axis is c. Space groups are those of the pure oxides. Each phase was tested for a plateau by relaxing its atoms further, towards 0.001 eV/Å, and then its cell if they moved, and any fall of over 0.5 meV per formula unit was kept. The cations are in one fixed quasi-random arrangement. Coordinations are Hoppe's effective ones, with their weighted bond lengths. The search for the tetragonal phase leans against forms in which Hf and Zr lose their eighth bond, and of two searches for a sevenfold phase, one that keeps it whole is preferred to one that half collapses. Two cells' levels are lined up by the mean electrostatic potential at their O atoms. There is no vibrational, surface or interface energy.", "known_errors": ["The checks against measurements give mean differences, for r²SCAN+rVV10 unless another method is named. Our marks were set beforehand. A value's is in brackets, and changes between compositions or stresses have to be within 50% of their size, with 80% going the right way.", "The polar phase's lattice constants, against measured ones of HfO2 with Ce, Y or Zr and of ZrO2: 0.6% off on 16 values (mark 1%). This met our marks.", "The HSE06 gap, against a film of Hf0.5Zr0.5O2: 6% too high on 1 value (mark 10%). This met our marks.", "The tetragonal phase's energy over the monoclinic's at 0 K, against the heats of that change in hot HfO2 and ZrO2: 28% too high on 2 values (mark 30%); the change is 98% off. This missed our marks.", "Whether the dopants with which one lab found a high remanent polarisation (Y, La, Sr, Ba, Nd, Sm and Er) favour polar over monoclinic HfO2, at 6.25%, more than those with a low one (Al, Ga, In, Mg, Co and Ni): 42 of 42 pairs go the right way. This met our marks. The order within either group wasn't tested.", "Which way HfO2's phases move with more Y, Sr, Ba, Mg or Ce, against experiment: 5 of 6 go the right way. This met our marks. The wrong one is Mg's.", "Other dopants weren't checked, nor the effects of vacancies or strain.", "VASP's r²SCAN+rVV10 differs by 6% on 23 energies (of 36 meV per formula unit on average).", "In undoped crystals, on 33 energies (of 47 meV per formula unit on average), the differences from the RPA are 6% for r²SCAN+rVV10, 33% for r²SCAN, 13% for PBEsol, 35% for LDA and 50% for HSE06.", "A doped cell's stress-free phases are searched twice, the second time harder. So a lower form may remain.", "Another quasi-random arrangement of the dopants changed 84 energies between phases by 24% on average, and 28 meV per formula unit at most."], "energy_over_the_polar_phase_meV_per_formula_unit": {"monoclinic (P2₁/c)": {"r²SCAN+rVV10": -42.5, "r²SCAN": -59.0, "PBEsol": -58.2, "LDA": -47.7, "HSE06": -66.2, "methods_agree_on_the_sign": "yes"}, "antipolar orthorhombic (Pbca)": {"r²SCAN+rVV10": -19.3, "r²SCAN": -14.8, "PBEsol": -16.5, "LDA": -19.0, "HSE06": -11.7, "methods_agree_on_the_sign": "yes"}, "tetragonal (P4₂/nmc)": {"r²SCAN+rVV10": 52.7, "r²SCAN": 51.7, "PBEsol": 49.5, "LDA": 47.8, "HSE06": 43.2, "methods_agree_on_the_sign": "yes"}, "non-polar orthorhombic (Pbcn)": {"r²SCAN+rVV10": 49.2, "r²SCAN": 5.2, "PBEsol": 46.6, "LDA": 105.7, "HSE06": -19.7, "methods_agree_on_the_sign": "no"}}, "lowest_of_these": {"r²SCAN+rVV10": "monoclinic", "r²SCAN": "monoclinic", "PBEsol": "monoclinic", "LDA": "monoclinic", "HSE06": "monoclinic"}, "r²SCAN+rVV10_over_the_polar_phase_in_two_other_quasi_random_arrangements_searched_once_meV_per_formula_unit": [{"monoclinic": -44.3, "antipolar": -21.9, "tetragonal": 46.2, "Pbcn": 42.2}, {"monoclinic": -43.3, "antipolar": -15.4, "tetragonal": 51.6, "Pbcn": 44.2}], "changes": {"from": "HfO2, stress-free", "the monoclinic (P2₁/c) phase's energy over the polar phase's, in meV per formula unit": {"r²SCAN+rVV10": 1.7, "r²SCAN": 2.7, "PBEsol": 2.6, "LDA": 1.9, "HSE06": 3.1, "methods_agree_on_the_sign": "too close to tell"}, "the antipolar orthorhombic (Pbca) phase's energy over the polar phase's, in meV per formula unit": {"r²SCAN+rVV10": 0.5, "r²SCAN": 1.2, "PBEsol": 0.2, "LDA": -0.4, "HSE06": 1.7, "methods_agree_on_the_sign": "too close to tell"}, "the tetragonal (P4₂/nmc) phase's energy over the polar phase's, in meV per formula unit": {"r²SCAN+rVV10": -28.6, "r²SCAN": -31.0, "PBEsol": -25.8, "LDA": -20.5, "HSE06": -34.0, "methods_agree_on_the_sign": "yes"}, "the non-polar orthorhombic (Pbcn) phase's energy over the polar phase's, in meV per formula unit": {"r²SCAN+rVV10": -16.7, "r²SCAN": -15.2, "PBEsol": -16.0, "LDA": -17.3, "HSE06": -15.6, "methods_agree_on_the_sign": "yes"}, "the polar phase's gap, in eV": {"r²SCAN+rVV10": -3.01, "r²SCAN": -2.97, "PBEsol": -2.65, "LDA": -2.66, "HSE06": -3.19, "methods_agree_on_the_sign": "yes"}, "the polar phase's last filled and first empty levels, in eV": {"HSE06": [0.17, -3.02]}}, "phases": {"polar orthorhombic (Pca2₁)": {"search": "PET-MAD relaxed 51 starts, of which 51 kept this phase, and r²SCAN+rVV10 refined 2.", "r²SCAN+rVV10": {"a_b_c_A": [5.227, 5.009, 5.039], "volume_per_cation_site_A3": 32.98, "by_element": {"Mg": {"coordination": 6.3, "bond_A": 2.157, "bader_charge_e": 1.78}, "Hf": {"coordination": 6.7, "bond_A": 2.127, "bader_charge_e": 2.73}, "Mo": {"coordination": 6.2, "bond_A": 1.965, "bader_charge_e": 2.85}, "O": {"coordination": 3.4, "bond_A": 2.119, "bader_charge_e": -1.35}}, "mean_anion_shifts_from_fluorite_A": {"tetragonal_along_a": 0.354, "polar_along_c": 0.282, "antipolar_along_c": 0.285}, "rms_shift_from_the_pure_phase_A": 0.07}, "r²SCAN": {"a_b_c_A": [5.246, 5.022, 5.055]}, "PBEsol": {"a_b_c_A": [5.224, 5.01, 5.038]}, "LDA": {"a_b_c_A": [5.176, 4.969, 4.993]}, "gap_eV": {"r²SCAN+rVV10": 1.97, "r²SCAN": 2.01, "PBEsol": 1.73, "LDA": 1.71, "HSE06": 2.95}}, "monoclinic (P2₁/c)": {"search": "PET-MAD relaxed 51 starts, of which 51 kept this phase, and r²SCAN+rVV10 refined 2.", "r²SCAN+rVV10": {"a_b_c_A": [5.253, 5.082, 5.172], "angles_deg": [90.0, 90.0, 99.2], "volume_per_cation_site_A3": 34.07, "by_element": {"Mg": {"coordination": 6.0, "bond_A": 2.13, "bader_charge_e": 1.77}, "Hf": {"coordination": 6.7, "bond_A": 2.122, "bader_charge_e": 2.72}, "Mo": {"coordination": 6.0, "bond_A": 1.96, "bader_charge_e": 2.85}, "O": {"coordination": 3.4, "bond_A": 2.116, "bader_charge_e": -1.35}}}, "r²SCAN": {"a_b_c_A": [5.291, 5.106, 5.169], "angles_deg": [90.0, 90.0, 99.4]}, "PBEsol": {"a_b_c_A": [5.265, 5.089, 5.166], "angles_deg": [90.0, 90.0, 99.5]}, "LDA": {"a_b_c_A": [5.207, 5.04, 5.13], "angles_deg": [90.0, 90.0, 99.5]}, "gap_eV": {"r²SCAN+rVV10": 1.89, "r²SCAN": 1.87, "PBEsol": 1.62, "LDA": 1.63, "HSE06": 2.83}, "last_filled_and_first_empty_levels'_shifts_from_the_polar_phase_eV": {"HSE06": [0.01, -0.1]}}, "antipolar orthorhombic (Pbca)": {"search": "PET-MAD relaxed 51 starts, of which 51 kept this phase, and r²SCAN+rVV10 refined 2.", "r²SCAN+rVV10": {"a_b_c_A": [5.209, 4.983, 5.043], "volume_per_cation_site_A3": 32.73, "by_element": {"Mg": {"coordination": 6.3, "bond_A": 2.161, "bader_charge_e": 1.78}, "Hf": {"coordination": 6.8, "bond_A": 2.13, "bader_charge_e": 2.73}, "Mo": {"coordination": 6.4, "bond_A": 1.976, "bader_charge_e": 2.85}, "O": {"coordination": 3.4, "bond_A": 2.121, "bader_charge_e": -1.35}}}, "r²SCAN": {"a_b_c_A": [5.219, 4.998, 5.059]}, "PBEsol": {"a_b_c_A": [5.208, 4.984, 5.042]}, "LDA": {"a_b_c_A": [5.166, 4.941, 4.996]}, "gap_eV": {"r²SCAN+rVV10": 2.11, "r²SCAN": 2.1, "PBEsol": 1.85, "LDA": 1.87, "HSE06": 3.09}, "last_filled_and_first_empty_levels'_shifts_from_the_polar_phase_eV": {"HSE06": [-0.15, -0.01]}}, "tetragonal (P4₂/nmc)": {"search": "PET-MAD relaxed 51 starts, of which 51 kept this phase, and r²SCAN+rVV10 refined 4.", "r²SCAN+rVV10": {"a_b_c_A": [5.178, 5.05, 5.049], "volume_per_cation_site_A3": 33.01, "by_element": {"Mg": {"coordination": 5.6, "bond_A": 2.127, "bader_charge_e": 1.77}, "Hf": {"coordination": 6.6, "bond_A": 2.133, "bader_charge_e": 2.74}, "Mo": {"coordination": 4.0, "bond_A": 1.8, "bader_charge_e": 2.81}, "O": {"coordination": 3.2, "bond_A": 2.113, "bader_charge_e": -1.35}}, "rms_shift_from_the_pure_phase_A": 0.18, "share_of_Hf_and_Zr_with_eight_bonds_of_those_that_vacancies_allow": 0.8}, "r²SCAN": {"a_b_c_A": [5.206, 5.061, 5.065]}, "PBEsol": {"a_b_c_A": [5.172, 5.049, 5.052]}, "LDA": {"a_b_c_A": [5.109, 5.006, 5.007]}, "gap_eV": {"r²SCAN+rVV10": 2.52, "r²SCAN": 2.52, "PBEsol": 2.24, "LDA": 2.22, "HSE06": 3.51}, "last_filled_and_first_empty_levels'_shifts_from_the_polar_phase_eV": {"HSE06": [-0.16, 0.41]}}, "non-polar orthorhombic (Pbcn)": {"search": "PET-MAD relaxed 51 starts, of which 51 kept this phase, and r²SCAN+rVV10 refined 2.", "r²SCAN+rVV10": {"a_b_c_A": [5.708, 4.89, 5.194], "volume_per_cation_site_A3": 36.24, "by_element": {"Mg": {"coordination": 5.9, "bond_A": 2.105, "bader_charge_e": 1.77}, "Hf": {"coordination": 5.8, "bond_A": 2.077, "bader_charge_e": 2.73}, "Mo": {"coordination": 5.5, "bond_A": 1.903, "bader_charge_e": 2.91}, "O": {"coordination": 2.9, "bond_A": 2.068, "bader_charge_e": -1.35}}}, "r²SCAN": {"a_b_c_A": [5.738, 4.892, 5.213]}, "PBEsol": {"a_b_c_A": [5.713, 4.893, 5.192]}, "LDA": {"a_b_c_A": [5.64, 4.869, 5.139]}, "gap_eV": {"r²SCAN+rVV10": 2.53, "r²SCAN": 2.54, "PBEsol": 2.3, "LDA": 2.31, "HSE06": 3.51}, "last_filled_and_first_empty_levels'_shifts_from_the_polar_phase_eV": {"HSE06": [-0.33, 0.23]}}}, "r²SCAN+rVV10_structure_of_the_polar_phase": {"cell_A": [[10.454, 0.0, 0.0], [0.0, 10.018, 0.0], [0.0, 0.0, 10.078]], "fractional_positions": {"Mg": "0.0157 0.0031 0.0060", "Hf": "0.0179 0.0095 0.4981; 0.9826 0.2369 0.2463; 0.9851 0.2370 0.7515; 0.0149 0.5090 0.0000; 0.0137 0.5093 0.5020; 0.9820 0.7468 0.2527; 0.9823 0.7466 0.7559; 0.2306 0.0113 0.2460; 0.2299 0.0069 0.7519; 0.2599 0.2359 0.9909; 0.2671 0.2393 0.4999; 0.2333 0.5084 0.7515; 0.2671 0.7476 0.9969; 0.2636 0.7428 0.5023; 0.5151 0.0107 0.0004; 0.5168 0.0060 0.5000; 0.4895 0.2393 0.2537; 0.4837 0.2399 0.7496; 0.5173 0.5078 0.9982; 0.5176 0.5054 0.5022; 0.4837 0.7430 0.2479; 0.4850 0.7404 0.7488; 0.7365 0.0105 0.2466; 0.7350 0.0103 0.7515; 0.7690 0.2384 0.9990; 0.7693 0.2415 0.5009; 0.7334 0.5105 0.2495; 0.7356 0.5085 0.7509; 0.7698 0.7452 0.9987; 0.7651 0.7420 0.5015", "Mo": "0.2317 0.5104 0.2486", "O": "0.1346 0.1562 0.1280; 0.1187 0.1473 0.3748; 0.1328 0.1439 0.6225; 0.1227 0.1501 0.8708; 0.0715 0.4201 0.1922; 0.1894 0.4159 0.4194; 0.0687 0.4082 0.6775; 0.1837 0.4126 0.9339; 0.1440 0.6386 0.1327; 0.1160 0.6426 0.3736; 0.1341 0.6436 0.6263; 0.1163 0.6451 0.8794; 0.0690 0.9092 0.1872; 0.1862 0.9118 0.4304; 0.0664 0.9091 0.6759; 0.1842 0.9094 0.9269; 0.3814 0.1179 0.1245; 0.3679 0.1041 0.3738; 0.3828 0.1057 0.6232; 0.3687 0.1017 0.8734; 0.3098 0.3607 0.1930; 0.4355 0.3371 0.4328; 0.3160 0.3399 0.6800; 0.4303 0.3396 0.9319; 0.3783 0.5997 0.1288; 0.3549 0.6006 0.3679; 0.3837 0.6041 0.6217; 0.3680 0.6060 0.8746; 0.3193 0.8433 0.1768; 0.4345 0.8336 0.4314; 0.3166 0.8380 0.6812; 0.4365 0.8379 0.9320; 0.6327 0.1470 0.1253; 0.6188 0.1447 0.3748; 0.6336 0.1450 0.6245; 0.6145 0.1458 0.8757; 0.5636 0.4099 0.1810; 0.6846 0.4091 0.4294; 0.5669 0.4099 0.6811; 0.6829 0.4098 0.9311; 0.6309 0.6456 0.1248; 0.6117 0.6426 0.3752; 0.6338 0.6434 0.6249; 0.6186 0.6457 0.8743; 0.5643 0.9139 0.1830; 0.6847 0.9110 0.4307; 0.5650 0.9105 0.6803; 0.6819 0.9137 0.9333; 0.8808 0.1047 0.1235; 0.8693 0.1055 0.3731; 0.8840 0.1035 0.6225; 0.8619 0.1132 0.8687; 0.8207 0.3442 0.1794; 0.9372 0.3390 0.4308; 0.8181 0.3407 0.6790; 0.9366 0.3409 0.9325; 0.8867 0.6078 0.1262; 0.8637 0.6047 0.3769; 0.8842 0.6065 0.6268; 0.8677 0.6013 0.8768; 0.8131 0.8373 0.1843; 0.9344 0.8381 0.4327; 0.8140 0.8392 0.6814; 0.9299 0.8394 0.9290"}}, "run_times": ["one phase's search with PET-MAD, and its r²SCAN+rVV10 relaxations in our DFT code, 20 runs (96 atoms): 143 to 556 s each on 8 vCPUs (AMD EPYC, AMD EPYC 9755, Intel Xeon, Intel Xeon Platinum 8488C).", "tighter r²SCAN+rVV10 relaxations of the phases in our DFT code, 15 runs (96 atoms): 70 to 138 s each on 8 vCPUs (AMD EPYC 9755, Intel Xeon 6975P-C).", "r²SCAN+rVV10 single points in our DFT code, with a search for lower electronic states and Bader charges (96 atoms): 2,561 s on 8 vCPUs (AMD EPYC 9755).", "the phases, bands and saddle relaxed again in r²SCAN, in our DFT code, with steps from PET-MAD (96 atoms): 3,316 s on 8 vCPUs (AMD EPYC 9755).", "tighter r²SCAN relaxations of the phases in our DFT code (96 atoms): 440 s on 8 vCPUs (AMD EPYC 9755).", "r²SCAN single points in our DFT code, with a search for lower electronic states (96 atoms): 1,100 s on 8 vCPUs (AMD EPYC 9755).", "the phases, bands and saddle relaxed again in PBEsol, in our DFT code, with steps from PET-MAD (96 atoms): 2,081 s on 8 vCPUs (AMD EPYC 9755).", "tighter PBEsol relaxations of the phases in our DFT code (96 atoms): 288 s on 8 vCPUs (AMD EPYC 9755).", "PBEsol single points in our DFT code, with a search for lower electronic states (96 atoms): 271 s on 8 vCPUs (AMD EPYC 9755).", "the phases, bands and saddle relaxed again in LDA, in our DFT code, with steps from PET-MAD (96 atoms): 2,711 s on 8 vCPUs (AMD EPYC 9755).", "tighter LDA relaxations of the phases in our DFT code (96 atoms): 402 s on 8 vCPUs (AMD EPYC 9755).", "LDA single points in our DFT code, with a search for lower electronic states (96 atoms): 342 s on 8 vCPUs (AMD EPYC 9755).", "HSE06 single points in our DFT code, with a search for lower electronic states, 2 runs (96 atoms): 82 to 83 s each on one H100.", "r²SCAN+rVV10 single points in our DFT code, with a search for lower electronic states, 3 runs (96 atoms): 307 to 394 s each on 8 vCPUs (AMD EPYC 9755)."]}